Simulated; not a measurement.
{"formula": "C21H14N2OS", "space_group": "P-1", "property": "effective masses", "method": {"name": "r²SCAN+rVV10 without spin–orbit coupling or phonons, as the bare bands' conductivity masses, averaged over each edge's carriers at 300 K", "program": "The DFT code and BoltzTraP2 26.3.1"}, "notes": ["A carrier's mass is the harmonic mean over directions.", "The distance to the next band is the least at one k-point, among the states within 0.1 eV of the edge.", "A density-of-states mass gives the effective density of states at 300 K, and can lie under the conductivity mass where a band isn't parabolic.", "Values are capped at 50 mₑ. A heavier mass is only rough, and the interpolation's noise can make it far too light.", "Coordinates of k are in the reciprocal axes of the conventional cell.", "The remaining notes are on the crystal's structure and ground state.", "In a crystal of molecules, the gap in r²SCAN+rVV10 was typically 35 to 45% narrower than by G₀W₀ in our tests."], "values": {"electron_mass_mₑ": 8.3, "electron_masses_by_direction_mₑ": {"at 3° from a": 4.5, "at 9° from the normal to the ab plane": 8.4, "at 4° from the normal to the ac plane": "over 50"}, "electron_density_of_states_mass_mₑ": 7.5, "effective_density_of_conduction_states_at_300_K_per_cm3": 5.1e+20, "conduction_bottom_at": "zone-boundary point k = (0, 0.5, −0.5)", "distance_to_the_next_conduction_band_eV": 0.14, "hole_mass_mₑ": 7.9, "hole_masses_by_direction_mₑ": {"at 14° from a": 4.9, "at 8° from [1−11]": 6.6, "at 26° from [011]": 38}, "hole_density_of_states_mass_mₑ": 5.3, "effective_density_of_valence_states_at_300_K_per_cm3": 3.1e+20, "valence_top_at": "Γ", "distance_to_the_next_valence_band_eV": 0.1}, "structure": {"cell": {"a": 8.131, "b": 8.536, "c": 11.793, "alpha": 101.41, "beta": 101.18, "gamma": 93.73}, "sites": [["C", "2i", -0.0016, 0.1761, 0.2591], ["C", "2i", 0.0372, 0.0718, 0.1638], ["C", "2i", 0.0748, 0.3403, 0.8647], ["C", "2i", 0.1001, 0.4283, 0.7796], ["C", "2i", 0.1267, 0.28, 0.3398], ["C", "2i", 0.1613, 0.3897, 0.98], ["C", "2i", 0.1823, 0.8176, 0.7277], ["C", "2i", 0.2033, 0.0698, 0.1498], ["C", "2i", 0.2089, 0.5673, 0.8104], ["C", "2i", 0.2117, 0.9766, 0.5541], ["C", "2i", 0.2177, 0.8485, 0.6134], ["C", "2i", 0.2668, 0.9348, 0.45], ["C", "2i", 0.2761, 0.7155, 0.5546], ["C", "2i", 0.2862, 0.5884, 0.6219], ["C", "2i", 0.276, 0.5305, 0.0142], ["C", "2i", 0.2918, 0.2807, 0.3247], ["C", "2i", 0.2991, 0.6233, 0.9292], ["C", "2i", 0.3306, 0.1754, 0.2295], ["C", "2i", 0.3728, 0.5846, 0.1303], ["C", "2i", 0.4823, 0.7222, 0.1569], ["C", "2i", 0.4933, 0.8061, 0.0667], ["H", "2i", -0.0162, 0.2345, 0.8381], ["H", "2i", 0.0319, 0.3881, 0.6886], ["H", "2i", 0.0631, 1.0079, 0.8997], ["H", "2i", 0.0982, 0.3607, 0.4151], ["H", "2i", 0.1423, 0.323, 0.0466], ["H", "2i", 0.1707, 0.0931, 0.5836], ["H", "2i", 0.2332, 0.9871, 0.076], ["H", "2i", 0.2645, 0.8993, 0.8038], ["H", "2i", 0.2777, 1.0079, 0.3863], ["H", "2i", 0.3891, 0.3628, 0.3887], ["H", "2i", 0.3606, 0.5156, 0.1968], ["H", "2i", 0.4584, 0.1772, 0.2154], ["H", "2i", 0.4227, 0.0832, 0.9145], ["H", "2i", 0.4395, 0.2354, 0.7552], ["O", "2i", 0.3333, 0.4548, 0.5991], ["N", "2i", 0.2322, 0.654, 0.7239], ["N", "2i", 0.406, 0.7608, 0.9571], ["S", "2i", 0.3271, 0.7439, 0.4261]], "relaxed_in": "r²SCAN+rVV10", "starting_structure": "a measured one from the Crystallography Open Database"}, "ground_state": {"method": "r²SCAN+rVV10", "program": "dft", "energy_above_hull_meV_per_atom": 220, "magnetic_order": "none"}, "notes_on_the_results": {"notes": ["Electrons, whose edge lies at the zone-boundary point k = (0, 0.5, −0.5): 4.47 mₑ at 3° from a, 8.44 at 9° from the normal to the ab plane and 54 at 4° from the normal to the ac plane, with a harmonic mean of 8.32. Their density-of-states mass, with all bands and valleys, is 7.47 mₑ. At the edge's own wavevector, the next band lies 0.36 eV higher. Among the states within 0.1 eV of the edge, that vertical distance falls to about 0.14 eV.", "The remaining notes are on the crystal's structure and ground state.", "Its volume ends 6% smaller than in the measured structure from which it began. The calculation leaves out thermal and zero-point expansion."], "on_the_method": {"known_error": "We have no test on crystals of molecules or on bands as narrow as its electrons' and holes', whose masses depend strongly on the functional, and whose real carriers often hop as small polarons."}}, "run_times": {"this_property": ["r²SCAN+rVV10 single point with band energies, 6 runs (78 atoms, 18 k-points): from 12 s (bands at 1 k-point) to 3.4 min (bands at 320 k-points) on 16 vCPUs (Intel Xeon), summing to 8.8 min.", "BoltzTraP2, band interpolation and Boltzmann transport (78 atoms, 5 bands, 301 irreducible k-points): 3 s on 4 vCPUs (Intel Xeon).", "Together these used 2.4 vCPU-hours."]}}